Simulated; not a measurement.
{"formula": "TaWNi14", "space_group": "P4/mmm", "property": "magnetic ground state among collinear orders", "method": {"name": "r²SCAN", "program": "dft", "known_error": "On metals of V to Ni other than oxides and halides in our tests, it told rightly whether a magnet has a net moment or is an antiferromagnet in 82 of 96, made strong magnets' net moments 14% too large on average, and gave moments to 13 of 22 that have no magnetic order. Its competing phases and elements may have used any of our builds. Put on one zero, their energies agreed within 0.13 meV per atom in nine of ten, but about one magnetic run in fifty ended in another state."}, "notes": ["The moments are spins alone, and a site's is that within a sphere whose radius is about 0.4 of its atom's shortest bond.", "A label such as Ni1 counts that element's sites, in the structure's order.", "The values with spin–orbit coupling rest on a further run, with no atom moved and the spins started along c. All the others leave it out.", "Moments that are too large can reverse the polarisation's sign, as they do in iron.", "In our tests r²SCAN made most magnetic metals' net moments too large, a few by over half. A weak moment can be several times too large, and even a large one may not be real."], "caution": "Some of these results are doubtful; see the notes after them.", "values": {"magnetic_order": "ferromagnetic", "kind_of_order_is_decided_in_this_method": true, "net_moment_μB_per_formula_unit": 3.89, "magnetisation_T": 0.25, "site_moments_μB": {"Ta": -0.05, "W": -0.06, "Ni1": 0.79, "Ni2": 0.94, "Ni3": [0.64, 0.59], "Ni5": 0.18}, "spin_polarisation_at_fermi_level_percent": -79, "with_spin_orbit": {"sizes_of_spin_moments_μB": {"Ni": {"from": 0.01, "to": 0.93}}, "net_spin_moment_μB_per_formula_unit": 3.93}, "without_it_on_the_same_k_points": {"sizes_of_spin_moments_μB": {"Ni": {"from": 0.01, "to": 0.94}}, "net_spin_moment_μB_per_formula_unit": 3.95}, "list_of_orders": [{"order": "parallel spins", "energy_meV_per_magnetic_atom": -4.6}, {"order": "spins opposed in none of the Ni1–Ni2 pairs at 3.58 Å and all of the Ni1–Ni1 pairs at 6.98 Å", "energy_meV_per_magnetic_atom": 5.6}, {"order": "spins opposed in half of the Ni1–Ni2 pairs at 3.58 Å and all of the Ni1–Ni1 pairs at 6.98 Å (0.9 μB on only half of the Ni)", "energy_meV_per_magnetic_atom": 13.1}]}, "structure": {"cell": {"a": 5.058, "c": 6.982}, "sites": [["Ta", "1a", 0, 0, 0], ["W", "1c", 0.5, 0.5, 0], ["Ni", "1b", 0, 0, 0.5], ["Ni", "1d", 0.5, 0.5, 0.5], ["Ni", "2e", 0, 0.5, 0.5], ["Ni", "2f", 0, 0.5, 0], ["Ni", "8r", 0.252, 0.252, 0.2555]], "relaxed_in": "r²SCAN", "starting_structure": "a calculated one from the Alexandria database"}, "ground_state": {"method": "r²SCAN", "program": "dft", "energy_above_hull_meV_per_atom": 35}, "notes_on_the_results": {"notes": ["By their coarse meshes of k-points, the list's energies can be several meV off.", "The polarisation is averaged over about 0.1 eV, and is negative since it favours the minority spin.", "This is the lowest state found from 13 collinear starts. The list's distances and energies, per magnetic atom, are from rougher runs with fewer k-points, on the structure relaxed from parallel spins. With the full k-points, and relaxed only where that promised a gain, the best other state lies 9.4 meV per magnetic atom higher. The list leaves out further states, from +14.5 up. The atoms that count as magnetic here are 2/7 of the Ni."]}}